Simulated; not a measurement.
{"formula": "KNaCd2Br6", "space_group": "R3", "property": "orbital make-up of the electronic states", "method": {"name": "r²SCAN+rVV10, with Löwdin's projections of the states", "program": "our DFT code", "known_error": "In our tests on 61 crystals, our DFT code and VASP agreed within 0.05 eV on a centre and 1 point on a share nine times in ten, but another choice of orbitals often changes a share by 10 to 60% of itself, and typically moves a centre by 0.1 eV, or by 0.3 for an early metal's d and 0.7 for a metal's p."}, "notes": ["Our DFT code projects the states on free atoms' orbitals, made orthogonal by Löwdin's method, and our own script averages over energy, so counts and shares are approximate.", "A shell's centre is the mean energy of the middle 80% of its filled states, over all its element's atoms, and its marks are the means around their 10% and 90% points. Its count includes its share of the bonds, so a formally empty shell has one too.", "In our tests against measurement (in arXiv:1505.05245 and arXiv:2007.11150), r²SCAN put the d states of Zn and Cd 1.6 to 3.2 eV too high.", "Energies are from the valence-band top, and states are counted down to −17 eV. A shell may have gaps between its marks, so its centre is a mean and needn't be a level. Weight in a distant band can pull a mark far out, and the centre too.", "The shares of the highest filled and the lowest empty state are means over any states that are degenerate with them. Those within 0.3 eV can differ, since a flatter band nearby can outweigh that state.", "These states are calculated without spin–orbit coupling, which would split Br 4p.", "The remaining notes are on the crystal's structure and ground state.", "The gap of a halide in r²SCAN+rVV10 is typically 25 to 35% too narrow, by our tests."], "caution": "Some of these results are doubtful; see the notes after them.", "structure": {"cell": {"a": 7.432, "c": 18.813}, "sites": [["K", "3a", 0, 0, 0], ["Na", "3a", 0, 0, 0.4803], ["Cd", "3a", 0, 0, 0.2741], ["Cd", "3a", 0, 0, 0.7809], ["Br", "9b", 0.0062, 0.381, 0.5343], ["Br", "9b", 0.0109, 0.5942, 0.0363]], "relaxed_in": "r²SCAN+rVV10", "starting_structure": "a calculated one from the Alexandria database"}, "values": {"filled_shells": {"K 3p": {"electrons_per_atom": 6.0, "centre_eV": -11.66, "lower_mark_eV": -11.7, "upper_mark_eV": -11.6}, "Cd 4d": {"electrons_per_atom": 10.0, "centre_eV": -7.06, "lower_mark_eV": -7.3, "upper_mark_eV": -6.9}, "Br 4p": {"electrons_per_atom": 5.7, "centre_eV": -1.12, "lower_mark_eV": -2.9, "upper_mark_eV": -0.2}}, "shares_within_0.3_eV_of_the_valence_band_top_percent": {"Br 4p": 97, "Cd 4d": 2, "the rest": 1}, "shares_within_0.3_eV_of_the_conduction_band_bottom_percent": {"Br 4p": 20, "the rest": 80}, "shares_of_the_highest_filled_state_percent": {"Br 4p": 94, "Cd 4d": 5}, "shares_of_the_lowest_empty_state_percent": {"Br 4p": 17, "the rest": 83}}, "ground_state": {"method": "r²SCAN+rVV10", "program": "our DFT code", "energy_above_hull_meV_per_atom": 57, "magnetic_order": "none"}, "notes_on_the_results": {"notes": ["The highest energy at which K 3p holds most of the states is −11.62 eV, and the next band begins 4.20 eV above that.", "The rest of the states lies in shells that aren't named, such as most elements' outer s, or in no orbital, as between the atoms. At the conduction-band bottom it is so large that the named shells are a poor description. Most metals' empty p shells aren't projected on, so their neighbours' counts and shares take in part of that weight."]}, "run_times": {"this_property": ["Our DFT code, r²SCAN+rVV10 single point with density of states (10 atoms, 4×4×4 k-mesh, 9×9×9 k-mesh for the density of states): 33 s on 16 vCPUs (Intel Xeon)."]}}